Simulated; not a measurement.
{"formula": "C6H14Cl6N2Pt", "space_group": "R-3m", "property": "orbital make-up of the electronic states", "method": {"name": "r²SCAN+rVV10, with Löwdin's projections of the states", "program": "our DFT code", "known_error": "In our tests on 61 crystals, our DFT code and VASP agreed within 0.05 eV on a centre and 1 point on a share nine times in ten, but another choice of orbitals often changes a share by 10 to 60% of itself, and typically moves a centre by 0.1 eV, or by 0.3 for an early metal's d and 0.7 for a metal's p."}, "notes": ["Our DFT code projects the states on free atoms' orbitals, made orthogonal by Löwdin's method, and our own script averages over energy, so counts and shares are approximate.", "A shell's centre is the mean energy of the middle 80% of its filled states, over all its element's atoms, and its marks are the means around their 10% and 90% points. Its count includes its share of the bonds, so a formally empty shell has one too.", "Energies are from the valence-band top, and states are counted down to −12 eV. A shell may have gaps between its marks, so its centre is a mean and needn't be a level. Weight in a distant band can pull a mark far out, and the centre too.", "The shares of the highest filled and the lowest empty state are means over any states that are degenerate with them. Those within 0.3 eV can differ, since a flatter band nearby can outweigh that state.", "The rest of the states lies in shells that aren't named, such as most elements' outer s, or in no orbital, as between the atoms. Most metals' empty p shells aren't projected on, so their neighbours' counts and shares take in part of that weight.", "These states are calculated without spin–orbit coupling, which would split Pt 5d.", "The remaining notes are on the crystal's structure and ground state.", "In a crystal of molecules, the gap in r²SCAN+rVV10 was typically 35 to 45% narrower than by G₀W₀ in our tests.", "With spin–orbit coupling a gap in r²SCAN+rVV10 is usually too narrow, so it needn't be nearer the real one than the gap without."], "caution": "Some of these results are doubtful; see the notes after them.", "structure": {"cell": {"a": 10.186, "c": 21.113}, "sites": [["N", "6c", 0, 0, 0.1894], ["N", "6c", 0, 0, 0.3068], ["H", "6c", 0, 0, 0.1405], ["H", "6c", 0, 0, 0.3556], ["H", "36i", 0.0216, 0.2163, 0.6961], ["H", "36i", 0.0193, 0.2141, 0.8074], ["Pt", "3a", 0, 0, 0], ["Pt", "3b", 0, 0, 0.5], ["C", "18h", 0.0804, 0.9196, 0.7882], ["C", "18h", 0.0805, 0.9195, 0.7157], ["Cl", "18h", 0.1074, 0.8926, 0.0645], ["Cl", "18h", 0.1068, 0.8932, 0.4352]], "relaxed_in": "r²SCAN+rVV10", "starting_structure": "a measured one from the Crystallography Open Database"}, "values": {"filled_shells": {"N 2p": {"electrons_per_atom": 3.2, "centre_eV": -7.63, "lower_mark_eV": -11.9, "upper_mark_eV": -3.8}, "H 1s": {"electrons_per_atom": 0.6, "centre_eV": -5.77, "lower_mark_eV": -10.3, "upper_mark_eV": -3.1}, "Pt 5d": {"electrons_per_atom": 8.0, "centre_eV": -3.26, "lower_mark_eV": -4.9, "upper_mark_eV": -0.2}, "C 2p": {"electrons_per_atom": 2.9, "centre_eV": -5.46, "lower_mark_eV": -8.9, "upper_mark_eV": -3.1}, "Cl 3p": {"electrons_per_atom": 5.4, "centre_eV": -1.64, "lower_mark_eV": -4.4, "upper_mark_eV": -0.3}}, "shares_within_0.3_eV_of_the_valence_band_top_percent": {"Cl 3p": 72, "Pt 5d": 26, "the rest": 1}, "shares_within_0.3_eV_of_the_conduction_band_bottom_percent": {"Cl 3p": 53, "Pt 5d": 39, "C 2p": 1, "H 1s": 1, "the rest": 6}, "shares_of_the_highest_filled_state_percent": {"Cl 3p": 73, "Pt 5d": 26, "the rest": 1}, "shares_of_the_lowest_empty_state_percent": {"Cl 3p": 52, "Pt 5d": 38, "H 1s": 2, "C 2p": 1, "the rest": 7}}, "ground_state": {"method": "r²SCAN+rVV10", "program": "our DFT code", "energy_above_hull_meV_per_atom": 128, "magnetic_order": "none"}, "notes_on_the_results": {"notes": ["What a shell has below the lowest energy that is counted, as in the 2s bands of N, O and F, is left out, so its count can be short. That limit may run through a band here, so the marks and centres of N 2p and H 1s may depend on it."]}, "run_times": {"this_property": ["Our DFT code, r²SCAN+rVV10 single point with density of states (58 atoms, 3×3×3 k-mesh, 7×7×7 k-mesh for the density of states): 55 s on 16 vCPUs (Intel Xeon)."]}}